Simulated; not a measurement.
{"formula": "Zr2CoRu", "space_group": "Fm-3m", "property": "magnetocrystalline anisotropy and orbital moments", "method": {"name": "r²SCAN with spin–orbit coupling, by second variation with a local stand-in for r²SCAN's exchange–correlation kernel in the spins' response", "program": "dft", "known_error": "We haven't tested its orbital moments against measurements."}, "notes": ["Orbital moments are means over a site's atoms, within atomic spheres, in second variation, and positive where parallel to the atom's spin.", "The finest k-mesh has 512 points, with 50 empty bands and a smearing of 0.1 eV.", "The remaining notes are on the crystal's structure and ground state.", "r²SCAN puts the magnetic metals Cr, Fe and Co too low in energy beside many of their compounds, so one that has been made can seem unstable, most of all where that element is among its competing phases.", "r²SCAN can give a metal moments that are too large, or that the real one lacks, and can choose the wrong order."], "structure": {"cell": {"a": 6.481}, "sites": [["Zr", "8c", 0.25, 0.25, 0.25], ["Co", "4a", 0, 0, 0], ["Ru", "4b", 0.5, 0.5, 0.5]], "relaxed_in": "r²SCAN", "starting_structure": "a calculated one from the Alexandria database"}, "values": {"anisotropy_constant_MJ_per_m3": null, "spin_magnetisation_T": 0.19, "orbital_moments_μB": {"spins along a": {"Zr": -0.006, "Co": 0.051, "Ru": 0.005}}}, "ground_state": {"method": "r²SCAN", "program": "dft", "energy_above_hull_meV_per_atom": 25, "magnetic_order": "ferromagnetic"}, "notes_on_the_results": {"notes": ["Spin–orbit coupling is added to the collinear state by second variation. In r²SCAN the spin moments within atomic spheres are Zr −0.12, Co 1.52, Ru 0.21 μB.", "The crystal and its order are cubic, so to second order in the coupling no direction is favoured. The fourth-order constant that is left isn't calculated. In a metal it is usually some hundredths of a MJ/m³, but can be much more where an atom has a large orbital moment."]}, "run_times": {"this_property": ["r²SCAN single point with force-theorem magnetic anisotropy (4 atoms, 8×8×8 k-mesh, spin-polarised): 27 s on 4 vCPUs (Intel Xeon)."]}}